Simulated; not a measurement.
{"formula": "YCoRuSi2", "space_group": "I-4m2", "property": "Bader charges", "method": {"name": "r²SCAN, with Bader's analysis of the density", "program": "our DFT code", "known_error": "In our tests on over 100 crystals, our DFT code's and VASP's mean charges of an element differed by 0.01 e in the median, and by about 0.3 e at most, in perchlorates, where our DFT code's match a calculation with all the electrons."}, "notes": ["A Bader charge is not an oxidation state: in a salt it's usually smaller, and in an alloy it also counts how the atoms share the space.", "Our own script averages the atoms' charges, and gives any maximum of the density on a bond between two like atoms of a non-metal or metalloid to those atoms.", "Electrons between the atoms, as in an electride, count as an atom's unless the density has a maximum there.", "The remaining notes are on the crystal's structure and ground state.", "r²SCAN puts the magnetic metals Cr, Fe and Co too low in energy beside many of their compounds, so one that has been made can seem unstable, most of all where that element is among its competing phases."], "structure": {"cell": {"a": 4.002, "c": 9.7}, "sites": [["Y", "2a", 0, 0, 0], ["Co", "2c", 0, 0.5, 0.25], ["Ru", "2d", 0, 0.5, 0.75], ["Si", "4e", 0, 0, 0.3702]], "relaxed_in": "r²SCAN", "starting_structure": "a calculated one, made by putting other elements into a structure from the Materials Project or the Crystallography Open Database and relaxing it with the learned potential PET-OMat"}, "values": {"mean_charges_e": {"Y": 1.77, "Co": -0.48, "Ru": -1.45, "Si": 0.08}, "mean_basin_volumes_Å3": {"Y": 14.4, "Co": 13.9, "Ru": 20.0, "Si": 14.7}}, "ground_state": {"method": "r²SCAN", "program": "our DFT code", "energy_above_hull_meV_per_atom": 5, "magnetic_order": "none"}, "run_times": {"this_property": ["Our DFT code, r²SCAN single point with Bader charges (5 atoms, 1,125 k-points): 25 s on 4 vCPUs (AMD EPYC)."]}}